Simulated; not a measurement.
{"formula": "Ba3AgBiO6", "space_group": "R-3c", "property": "band gap under pressure", "method": {"name": "r²SCAN, from cells of slightly less and more volume with the shape and atoms relaxed, at 0 K", "program": "dft", "known_error": "In our tests of r²SCAN on nine mostly stiff crystals without moments, the gap's dE/d ln V was on average 1.0 eV from the measured one and its dE/dP 7 meV per GPa, though a soft crystal's error per GPa can be many times that."}, "notes": ["The slopes leave out spin–orbit coupling, which can change them.", "The remaining notes are on the crystal's structure and ground state.", "r²SCAN puts Cu's and Ag's filled d levels too high, so such a compound's gap is typically 0.8 to 1.5 eV too narrow, and can close."], "structure": {"cell": {"a": 10.37, "c": 12.42}, "sites": [["Ag", "6a", 0, 0, 0.25], ["Ba", "18e", 0.348, 0, 0.25], ["Bi", "6b", 0, 0, 0], ["O", "36f", 0.02, 0.1765, 0.4009]], "relaxed_in": "r²SCAN", "starting_structure": "a guess, made by putting other elements into another crystal's structure, and relaxing or resizing it with learned potentials"}, "values": {"gap_slope_with_pressure_meV_per_GPa": 22.4, "gap_slope_with_log_volume_eV": -1.94, "least_direct_gap_slope_with_log_volume_eV": -2.44, "hydrostatic_bulk_modulus_GPa": 86.7}, "ground_state": {"method": "r²SCAN", "program": "dft", "energy_above_hull_meV_per_atom": 0, "band_gap_eV": 1.72, "band_gap_with_spin_orbit_eV": 1.71, "magnetic_order": "none"}, "notes_on_the_results": {"notes": ["With 2% less and more volume (steps of 0.02 in ln V), and the shape and atoms relaxed, the pressure changes by +1.82 and −1.65 GPa, which is a bulk modulus of 86.7 GPa. Each 1% of volume changes a by 0.36% and c by 0.28%.", "The r²SCAN gap changes by +39 meV when squeezed and by −39 meV when stretched, so dE/d ln V is −1.94 eV and dE/dP is 22.4 meV per GPa.", "The least direct gap changes by +47 meV when squeezed and by −51 meV when stretched, so its dE/d ln V is −2.44 eV and its dE/dP is 28.2 meV per GPa."]}, "run_times": {"this_property": ["r²SCAN relaxation in a fixed cell, 5 runs (22 atoms, 108 k-points): from 9 s (1 step) to 16 s (4 steps) on 16 vCPUs (AMD EPYC), summing to 61 s.", "r²SCAN single point with band energies, 3 runs (22 atoms, 32 k-points, bands at 24 k-points): 8 to 9 s each on 16 vCPUs (AMD EPYC), summing to 26 s.", "Together these used 23 vCPU-minutes."]}}